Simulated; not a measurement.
{"formula": "TaPt9Al2", "space_group": "P4/mmm", "property": "optical response and colour of a metal", "method": {"name": "r²SCAN", "program": "dft", "known_error": "In our tests on 21 metals, its reflectance near 633 nm missed the measured one by 4 percentage points in the median, but by 19 to 28 in copper, TiN and AuAl₂, and in an earlier test by 38 in VN."}, "notes": ["The spectrum is that of independent particles, without local fields or spin–orbit coupling. The free electrons' damping isn't calculated, but taken as 0.1 eV. The transitions between bands are smeared by 0.1 eV, and their lifetimes, which would smooth peaks and dips, are left out.", "A reflectance is a flat surface's at normal incidence, and the colour is that of its mirror reflection in daylight. They and ε are means over polarisations. The film is free-standing and has that mean ε, and the sunlight is AM1.5G. The sphere is far smaller than the wavelength, and a value for a range is a mean over photon energy.", "The lowest plasmon is taken as the first energy at which ε₁ rises through zero with an ε₂ under 2, or under 5 if that zero is sharp."], "structure": {"cell": {"a": 3.927, "c": 11.713}, "sites": [["Ta", "1a", 0, 0, 0], ["Pt", "1c", 0.5, 0.5, 0], ["Pt", "2e", 0, 0.5, 0.5], ["Pt", "2h", 0.5, 0.5, 0.3335], ["Pt", "4i", 0, 0.5, 0.1663], ["Al", "2g", 0, 0, 0.3422]], "relaxed_in": "r²SCAN", "starting_structure": "a calculated one from the Alexandria database"}, "values": {"unscreened_plasma_energy_of_free_electrons_eV": 2.92, "polarisation_of_plasmon_and_onset": "none, as they are those of the mean ε", "lowest_plasmon_eV": null, "interband_onset_eV": null, "reflectance_percent": {"450 nm": 61, "550 nm": 61, "633 nm": 58, "650 nm": 58}, "permittivity_at_633_nm": {"ε1": 18, "ε2": 35}, "interband_ε2": {"0.5 eV": 23, "0.75 eV": 22, "1 eV": 29, "1.25 eV": 31, "1.5 eV": 31, "2 eV": 36, "3 eV": 22, "5 eV": 7.5}, "colour_CIELAB": {"L*": 82, "a*": -2, "b*": -1, "C*": 2}, "sunlight_absorbed_by_an_opaque_piece_percent": 42, "daylight_through_a_10_nm_film_percent": 10, "width_of_hyperbolic_range_eV": 0.0, "absorption_of_a_small_sphere_in_water_um2_per_um3": {"400 to 700 nm": 8.3, "700 to 1350 nm": 2.7}, "mean_interband_ε2_from_800_to_2500_nm": 27}, "ground_state": {"method": "r²SCAN", "program": "dft", "energy_above_hull_meV_per_atom": 0, "magnetic_order": "none"}, "notes_on_the_results": {"notes": ["The free electrons' plasma energy is 2.92 eV (2.9 across c and 3.0 along c). The mean ε₁ first rises through zero at 0.42 eV, but with an ε₂ of 33 that is too damped to count as a plasmon. The mean ε has no plasmon up to 24 eV.", "Up to 8 eV, the mean ε₂ of the transitions between bands has a local peak of 39 at 2.3 eV. It is already over 1 at 0.3 eV, the lowest energy that is looked at, so no onset is given.", "The absorption of a small sphere of it in water has no strong, clear peak between 0.5 and 5 eV, but rises to 69 μm² per μm³ by 5 eV. The sphere's plasmon needs ε₁ near −3.5 and a small ε₂.", "From 6.61 eV to 7.23 eV, ε₁ is negative for one polarisation and positive for another, and that is the widest of several such stretches. But to count as hyperbolic it has to be larger in size than ε₂ in both, and no such range is 0.05 eV wide. Within that stretch it comes nearest at 6.76 eV, where ε is 0.39 + 6.0i across c and −0.39 + 6.3i along c."]}, "run_times": {"this_property": ["r²SCAN single point with independent-particle optics (12 atoms, 324 k-points, 162-point k-mesh for the optics, 199 bands, k·p interpolation between the k-points): 2.4 min on 4 vCPUs (AMD EPYC)."]}}